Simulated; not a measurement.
{"formula": "Cu4(PO4)3", "space_group": "P-1", "property": "magnetic ground state among collinear orders", "method": {"name": "r²SCAN", "program": "dft", "known_error": "On insulators without a U in our tests, it told rightly whether a magnet has a net moment or is an antiferromagnet in 124 of 135, missed measured ordered moments by 0.4 μB on average, and gave an order to 9 of 22 that really have none. Its competing phases and elements may have used any of our builds. Put on one zero, their energies agreed within 0.13 meV per atom in nine of ten, but about one magnetic run in fifty ended in another state."}, "notes": ["The moments are spins alone, and a site's is that within a sphere whose radius is about 0.4 of its atom's shortest bond.", "A label such as Cu1 counts that element's sites, in the structure's order."], "caution": "Some of these results are doubtful; see the notes after them.", "values": {"magnetic_order": "antiferromagnetic", "kind_of_order_is_decided_in_this_method": true, "net_moment_μB_per_formula_unit": 0.0, "site_moments_μB": {"Cu1": [0.7, -0.7], "Cu3": [0.71, -0.71], "Cu4": [0.68, -0.68], "O1": [0.05, -0.05], "O2": [0.03, -0.03], "O3": [0.03, -0.03], "O4": [0.05, -0.05], "O5": [0.07, -0.07], "O7": [0.04, -0.04], "O11": [0.05, -0.05], "O12": [0.05, -0.05]}, "list_of_orders": [{"order": "the ground state's order (spins opposed in none of the Cu1–Cu1 pairs at 2.98 Å, all of the Cu3–Cu3 pairs at 3.07 Å, none of the Cu1–Cu3 pairs at 3.82 Å and all of the Cu3–Cu3 pairs at 4.66 Å)", "energy_meV_per_magnetic_atom": -4.6}, {"order": "spins opposed in all of the Cu1–Cu1 pairs at 2.98 Å, all of the Cu3–Cu3 pairs at 3.07 Å, all of the Cu1–Cu3 pairs at 3.82 Å and all of the Cu3–Cu3 pairs at 4.66 Å", "energy_meV_per_magnetic_atom": -4.3}, {"order": "spins opposed in all of the Cu1–Cu1 pairs at 2.98 Å, all of the Cu3–Cu3 pairs at 3.07 Å, all of the Cu1–Cu3 pairs at 3.82 Å and none of the Cu3–Cu3 pairs at 4.66 Å", "energy_meV_per_magnetic_atom": -4.2}, {"order": "parallel spins", "energy_meV_per_magnetic_atom": 0}]}, "structure": {"cell": {"a": 7.514, "b": 7.739, "c": 9.42, "alpha": 111.25, "beta": 112.07, "gamma": 89.75}, "sites": [["Cu", "2i", 0.0256, 0.3076, 0.4958], ["Cu", "2i", 0.239, 0.0231, 0.9119], ["Cu", "2i", 0.2878, 0.4413, 0.9641], ["Cu", "2i", 0.3443, 0.1856, 0.3592], ["P", "2i", 0.0003, 0.7329, 0.9072], ["P", "2i", 0.3, 0.0402, 0.6201], ["P", "2i", 0.3825, 0.6439, 0.7493], ["O", "2i", 0.0597, 0.5406, 0.8826], ["O", "2i", 0.0927, 0.2454, 0.2595], ["O", "2i", 0.1442, 0.2459, 1.0035], ["O", "2i", 0.1528, 0.8641, 0.512], ["O", "2i", 0.1763, 0.5583, 0.6144], ["O", "2i", 0.1716, 0.8975, 0.0222], ["O", "2i", 0.2569, 0.1857, 0.5365], ["O", "2i", 0.2757, 0.1473, 0.7882], ["O", "2i", 0.3921, 0.8541, 0.849], ["O", "2i", 0.4414, 0.543, 0.8736], ["O", "2i", 0.4672, 0.3713, 0.3232], ["O", "2i", 0.5068, 0.0075, 0.6511]], "relaxed_in": "r²SCAN", "starting_structure": "a calculated one from the Alexandria database"}, "ground_state": {"method": "r²SCAN", "program": "dft", "energy_above_hull_meV_per_atom": 59}, "notes_on_the_results": {"notes": ["By their coarse meshes of k-points, the list's energies can be several meV off.", "The crystal's relaxation moved far from the starting structure.", "Another structure of this formula, one from the Materials Project in space group C2/c, lies 12 meV per atom below the crystal.", "Spins are parallel out to 2.98 Å, and opposed in all of the Cu3–Cu3 pairs at 3.07 Å and in all of the Cu1–Cu4 pairs at 3.11 Å.", "This is the lowest state found from 44 collinear starts. The list's distances and energies, per magnetic atom, are from rougher runs with fewer k-points, on the structure relaxed from parallel spins. With the full k-points, and relaxed only where that promised a gain, this state lies 4.6 meV per magnetic atom below parallel spins. Relaxing this order promised next to no gain, so its structure is the one to which the parallel start relaxed. The list leaves out further states, from −3.4 up. The atoms that count as magnetic here are 3/4 of the Cu.", "Without a U, the gap in r²SCAN of a compound with moments on an open d shell can be several times too narrow."]}}